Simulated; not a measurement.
{"formula": "CrGeNbO6", "space_group": "P4_2nm", "property": "electronic permittivity and Born charges", "method": {"name": "HSE06 perturbation theory, with the ions held, on the structure from r²SCAN+U (U = 1 eV on Cr), in its magnetic order", "program": "dft", "known_error": "In our tests of HSE06 on 15 magnetic insulators, beside four in which it gave no value or didn't finish, the electronic permittivity was typically 6% from the measured one, and no crystal's mean error was much over 10%, except in two compounds of Eu, whose values were 20 and 51% too high."}, "notes": ["The indices and the reflectance, at normal incidence, hold well below the gap and above the vibrations, and the polarisability is by Clausius and Mossotti's relation. A single permittivity is a mean over directions, and the single index and the reflectance follow from the mean electronic permittivity. The principal indices are listed lowest first, and the birefringence is their spread.", "Tensors have x along a and y in the plane of a and b, and a Born tensor is that of the atom at its site's listed position, with a row for each direction of the field. An element's sites are numbered in the structure's order.", "The structure's stability wasn't tested in HSE06.", "The remaining notes are on the crystal's structure and ground state.", "In our tests on oxides, the gap in r²SCAN with a U missed measured ones by 0.5 eV on average, and was about as often too wide as too narrow.", "r²SCAN+U can choose the wrong magnetic order, or give one to a crystal that really has none."], "values": {"electronic_permittivity": 4.95, "refractive_index": 2.22, "principal_refractive_indices": [2.172, 2.172, 2.324], "birefringence": 0.152, "reflectance_below_the_gap": 0.144, "electronic_polarisability_Å3_per_formula_unit": 12.6, "electronic_permittivity_tensor": [[4.72, 0, 0], [0, 4.72, 0], [0, 0, 5.4]], "born_charges_e": [{"site": "Cr", "mean": 3.39, "tensor": [[3.25, -0.66, 0], [-0.66, 3.25, 0], [0, 0, 3.67]]}, {"site": "Ge", "mean": 4.75, "tensor": [[4.63, -0.73, 0], [-0.73, 4.63, 0], [0, 0, 4.98]]}, {"site": "Nb", "mean": 7.1, "tensor": [[6.71, -0.67, 0], [-0.67, 6.71, 0], [0, 0, 7.87]]}, {"site": "O1", "mean": -2.55, "tensor": [[-2.73, -1.46, 0.01], [-1.46, -2.73, 0.01], [-0.2, -0.2, -2.2]]}, {"site": "O2", "mean": -2.55, "tensor": [[-2.31, -1.04, 0.51], [-1.04, -2.31, 0.51], [0.34, 0.34, -3.02]]}, {"site": "O3", "mean": -2.52, "tensor": [[-2.26, -1.06, -0.45], [-1.06, -2.26, -0.45], [-0.45, -0.45, -3.04]]}]}, "structure": {"cell": {"a": 4.577, "c": 8.903}, "sites": [["Cr", "2a", 0, 0, 0], ["Ge", "2a", 0, 0, 0.3323], ["Nb", "2a", 0, 0, 0.6701], ["O", "4c", 0.1901, 0.1901, 0.1723], ["O", "4c", 0.1913, 0.1913, 0.4929], ["O", "4c", 0.2053, 0.2053, 0.8294]], "relaxed_in": "r²SCAN+U (U = 1 eV on Cr)", "starting_structure": "a calculated one from the Alexandria database"}, "ground_state": {"method": "r²SCAN+U", "program": "dft", "energy_above_hull_meV_per_atom": 22, "magnetic_order": "antiferromagnetic"}, "run_times": {"this_property": ["HSE06 single point (18 atoms, 32 k-points, spin-polarised): 31 s on 16 vCPUs (AMD EPYC).", "HSE06 DFPT permittivity and Born charges with their ground state (18 atoms, 32 k-points, further k-points of its own for the field's response, spin-polarised): 2.8 min on 32 vCPUs (AMD EPYC).", "Together these used 97 vCPU-minutes."]}}